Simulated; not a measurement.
{"formula": "Ca2PdO4", "space_group": "Pbam", "property": "point defect", "of": {"defect": "O vacancy", "site": ["O", "4g", 0.213, 0.0488, 0]}, "method": {"name": "DD-RSH-CAM supercell at one k-point, with the atoms held where r²SCAN left them after a search in PBEsol, and corrected for its size", "program": "VASP 6.6.1, with our DFT code for the band gap and the permittivities, our DFT code for the search for higher spins, and pydefect 0.10.1 for the correction", "known_error": "Seven anion vacancies' levels were 0.2 eV from measured ones on average."}, "notes": ["Charges from +2 to −2 were calculated, in a supercell of 84 atoms whose images lie 11.0 Å apart. There, at one mean-value k-point, away from Γ, VASP relaxed twelve defect structures with PBEsol, and then, with r²SCAN, the best at each charge that the defect held. A relaxation stops, often at its first step in the second functional, once it is predicted to gain under 4 meV more in the first or 8 meV in the second, and that gain is counted. One that runs out of steps may have up to 50 meV left. The size correction (after Kumagai and Oba) uses a static permittivity of 11.3 to 13.7 by axis. Of two sites it is on the one that is lowest at a charge of +2, by 0.29 eV in PBEsol. Its other charges were started only there, and on another site its levels may differ.", "VASP then ran DD-RSH-CAM on four of the defect's structures and on the perfect cell, with the atoms held. Those are the states that were stable in r²SCAN or might become so, and the hybrid hasn't tested any other charge. The valence-band top is the perfect cell's highest level, moved by r²SCAN's step from its k-point to the true top, and the gap of 3.5 eV is DD-RSH-CAM's by our DFT code. DD-RSH-CAM's share of exact exchange falls from 100% at short range to 18% at long range, which is the inverse of the crystal's electronic permittivity, and is half way between at 0.3 Å. Where a band edge is made of d levels whose shell isn't full, DD-RSH-CAM's gap can be far too wide: by 1 to 3 eV in the monoxides from MnO to NiO (Liu et al., 2020, J. Phys.: Condens. Matter 32, 015502). In our tests it is 0.7 eV too wide in TiO₂, whose shell is empty, and in LiCoO₂, whose cobalt has no moment, it is 6.5 eV where HSE06 gives 4.2."], "caution": "Some of these results are doubtful; see the notes after them.", "structure": {"cell": {"a": 5.756, "b": 9.422, "c": 3.204}, "sites": [["Ca", "4g", 0.0825, 0.3151, 0], ["Pd", "2b", 0, 0, 0.5], ["O", "4g", 0.213, 0.0488, 0], ["O", "4h", 0.1334, 0.8029, 0.5]], "relaxed_in": "r²SCAN", "starting_structure": "a calculated one from the Open Quantum Materials Database"}, "values": {"host_band_gap_eV": 3.52, "stable_charges": null, "transition_levels": [{"charges": "+1/0", "above_valence_band_eV": null, "below_conduction_band_eV": null}, {"charges": "0/-1", "above_valence_band_eV": null, "below_conduction_band_eV": null}, {"charges": "-1/-2", "above_valence_band_eV": 2.71, "below_conduction_band_eV": 0.81}]}, "ground_state": {"method": "r²SCAN", "program": "our DFT code", "energy_above_hull_meV_per_atom": 0, "magnetic_order": "none"}, "notes_on_the_results": {"notes": ["The level (−1/−2) lies 2.71 eV above the valence-band top and 0.81 eV below the conduction-band bottom.", "At a charge of +1, with one unpaired electron and 60% of the atoms' spin on two O, its 2 nearest Pd (at first 2.07 Å away) move by under 0.05 Å on average, and its 2 nearest Ca (at first 2.49 Å away) move about 0.15 Å outwards. At a charge of 0, its 2 nearest Pd (at first 2.07 Å away) move by under 0.05 Å on average, and its 2 nearest Ca (at first 2.49 Å away) move about 0.15 Å outwards. At a charge of −1, with one unpaired electron and 85% of the atoms' spin on two Pd and two O, its 2 nearest Pd (at first 2.07 Å away) move about 0.05 Å inwards, and its 2 nearest Ca (at first 2.49 Å away) move about 0.1 Å outwards. At a charge of −2, its 2 nearest Pd (at first 2.07 Å away) move about 0.1 Å inwards, and its 2 nearest Ca (at first 2.49 Å away) move about 0.1 Å outwards.", "Where a closed shell's last filled and first empty orbitals lay close in energy and were at least partly localised, our DFT code relaxed it in r²SCAN both without spin and as a triplet. For the charge of −2, where they lay 0.33 eV apart, the triplet puts an electron into the conduction band, and so isn't counted as a state of the defect; its total energy is 0.18 eV higher than the closed shell's. Our DFT code then ran DD-RSH-CAM on both spins, each held at its own structure in r²SCAN. In DD-RSH-CAM the triplet at −2 is 0.22 eV higher than the closed shell. At the closed shell's structure instead, the triplet lies 0.78 eV higher than the closed shell. No state with opposed spins and no net moment was sought.", "At a charge of +1, DD-RSH-CAM leaves a force of 1.0 eV/Å, net of any in the perfect cell, on an atom, so that state might gain up to some tenths of an eV by relaxing.", "The study in r²SCAN has these doubts, which the hybrid hasn't tested. A separate search, for the crystal's doping limits, found this defect lower, with a formation energy at the valence-band top of 0.55 eV at a charge of +2 and 1.14 eV at +1, though perhaps on another site. So a stable charge or a level may be missing or wrong here.", "The charge 0 is stable by only 0.11 eV, which is within this method's error, so it may not be stable at all. In the study in r²SCAN, the last electron at a charge of −2 is bound hardly more deeply, if at all, than one that traps itself in the perfect crystal, which gains 0.42 eV with its self-interaction avoided. So it may belong or pass to the host, and that charge may not be stable.", "At some charges this defect may have a lower structure than the one that is described here, on this site or another. So the values that this is likeliest to change aren't given, and the others are for the structures that were found.", "The remaining notes are on the crystal's structure and ground state.", "In our tests on compounds of Rh, Ir, Pd, Pt or Au with oxygen or a halogen, so narrow a gap in r²SCAN was typically 45 to 65% narrower than HSE06's, which may itself be too wide."]}, "run_times": {"this_property": ["Our DFT code, r²SCAN DFPT permittivity and Born charges with their ground state (14 atoms, 120 k-points, further k-points of its own for the field's response): 25 s on 16 vCPUs (AMD EPYC).", "Our DFT code, RPA@r²SCAN dielectric matrix at one q-point with its ground state (14 atoms, 4 k-points, 725 empty bands, 150 eV screening cutoff): 11 s on 16 vCPUs (AMD EPYC).", "Our DFT code, DD-RSH-CAM single point (14 atoms, 135 k-points): 67 s on 16 vCPUs (AMD EPYC).", "Our DFT code, DD-RSH-CAM's screened stand-in single point with band energies (14 atoms, 135 k-points, bands at 3 k-points): 96 s on 16 vCPUs (AMD EPYC).", "Our DFT code, r²SCAN single point (14 atoms, 60 k-points): 8 s on 4 vCPUs (AMD EPYC).", "Our DFT code, HSE06 single point with band energies (14 atoms, 135 k-points, bands at 3 k-points): 88 s on 16 vCPUs (AMD EPYC).", "Our DFT code, r²SCAN single point with band energies (14 atoms, 135 k-points, bands at 4 k-points): 10 s on 4 vCPUs (AMD EPYC).", "Our DFT code, r²SCAN DFPT Γ-point phonons, permittivity and Born charges with their ground state (14 atoms, 120 k-points, further k-points of its own for the field's response): 54 s on 16 vCPUs (AMD EPYC).", "pydefect, finite-size charge corrections, 18 runs: 2 to 4 s each on 4 vCPUs, summing to 42 s.", "Our DFT code, r²SCAN relaxation of a supercell's atoms, to compare its spins, 2 runs (83 atoms, 1 k-point): 2.0 min (2 steps) and 7.0 min (spin-polarised, 4 steps) on 4 vCPUs (Intel Xeon).", "Our DFT code, DD-RSH-CAM single point of a supercell, to compare its spins, 3 runs (83 atoms, 1 k-point): from 6.0 min to 60 min (spin-polarised) on 4 vCPUs (Intel Xeon), summing to 85 min.", "Its runs, timed or not, include those on the perfect crystal, and the semilocal search for the defect's structures."]}}